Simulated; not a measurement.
{"formula": "Zr2FeSi", "space_group": "Amm2", "property": "orbital make-up of the electronic states", "method": {"name": "r²SCAN, with Löwdin's projections of the states", "program": "our DFT code", "known_error": "In our tests on 61 crystals, our DFT code and VASP agreed within 0.05 eV on a centre and 1 point on a share nine times in ten, but another choice of orbitals often changes a share by 10 to 60% of itself, and typically moves a centre by 0.1 eV, or by 0.3 for an early metal's d and 0.7 for a metal's p."}, "notes": ["Our DFT code projects the states on free atoms' orbitals, made orthogonal by Löwdin's method, and our own script averages over energy, so counts and shares are approximate.", "A shell's centre is the mean energy of the middle 80% of its filled states, over all its element's atoms, and its marks are the means around their 10% and 90% points. Its count includes its share of the bonds, so a formally empty shell has one too.", "Energies are from the Fermi level, and states are counted down to −12 eV, or −17 for Zr 4d and Si 3p. A shell may have gaps between its marks, so its centre is a mean and needn't be a level. Weight in a distant band can pull a mark far out, and the centre too.", "Densities of states are of both spins, and are converged to about 5%, except beside narrow peaks and in dips. Those at the Fermi level are averaged over about 0.1 eV, so beside a steep edge they take in its tail.", "The rest of the states lies in shells that aren't named, such as most elements' outer s, or in no orbital, as between the atoms. Most metals' empty p shells aren't projected on, so their neighbours' counts and shares take in part of that weight.", "The remaining notes are on the crystal's structure and ground state.", "r²SCAN puts the magnetic metals Cr, Fe and Co too low in energy beside many of their compounds, so one that has been made can seem unstable, most of all where that element is among its competing phases.", "r²SCAN can give a metal moments that are too large, or that the real one lacks, and can choose the wrong order."], "structure": {"cell": {"a": 3.904, "b": 3.608, "c": 10.096}, "sites": [["Zr", "2a", 0, 0, 0], ["Zr", "2b", 0.5, 0, 0.2872], ["Fe", "2a", 0, 0, 0.7276], ["Si", "2b", 0.5, 0, 0.5745]], "relaxed_in": "r²SCAN", "starting_structure": "a calculated one from the Alexandria database"}, "values": {"filled_shells": {"Zr 4d": {"electrons_per_atom": 3.1, "centre_eV": -1.9, "lower_mark_eV": -4.8, "upper_mark_eV": -0.4}, "Fe 3d": {"electrons_per_atom": 6.8, "centre_eV": -2.17, "lower_mark_eV": -3.5, "upper_mark_eV": -0.5}, "Si 3p": {"electrons_per_atom": 3.1, "centre_eV": -2.9, "lower_mark_eV": -4.7, "upper_mark_eV": -0.9}}, "states_at_the_fermi_level_per_eV_per_atom": 0.56, "mean_states_per_eV_per_atom_in_ranges_from_the_fermi_level": {"−1.5 to 0 eV": 1.01, "−0.3 to 0 eV": 0.77, "0 to 0.3 eV": 0.45, "0 to 1.5 eV": 0.69}, "shares_at_the_fermi_level_percent": {"Zr 4d": 49, "Fe 3d": 30, "Si 3p": 11, "the rest": 11}, "states_at_the_fermi_level_per_eV_per_atom_of_its_element": {"Zr 4d": 0.54, "Fe 3d": 0.66, "Si 3p": 0.24}}, "ground_state": {"method": "r²SCAN", "program": "our DFT code", "energy_above_hull_meV_per_atom": 136, "magnetic_order": "antiferromagnetic"}, "notes_on_the_results": {"notes": ["Within 1.5 eV of the Fermi level the density of states, per eV and atom and averaged over about 0.1 eV, is highest (1.24) at −0.90 eV. Within 1.5 eV of the Fermi level it is lowest (0.42) at +0.20 eV."]}, "run_times": {"this_property": ["Our DFT code, r²SCAN single point with density of states (8 atoms, 605 k-points, 3,249-point k-mesh for the density of states, spin-polarised): 1.7 min on 16 vCPUs (Intel Xeon)."]}}